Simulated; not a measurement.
{"formula": "C24H22O12P4Rb2", "space_group": "P-1", "property": "orbital make-up of the electronic states", "method": {"name": "r²SCAN+rVV10, with Löwdin's projections of the states", "program": "our DFT code", "known_error": "In our tests on 61 crystals, our DFT code and VASP agreed within 0.05 eV on a centre and 1 point on a share nine times in ten, but another choice of orbitals often changes a share by 10 to 60% of itself, and typically moves a centre by 0.1 eV, or by 0.3 for an early metal's d and 0.7 for a metal's p."}, "notes": ["Our DFT code projects the states on free atoms' orbitals, made orthogonal by Löwdin's method, and our own script averages over energy, so counts and shares are approximate.", "A shell's centre is the mean energy of the middle 80% of its filled states, over all its element's atoms, and its marks are the means around their 10% and 90% points. Its count includes its share of the bonds, so a formally empty shell has one too.", "What a shell has below the lowest energy that is counted, as in the 2s bands of N, O and F, is left out, so its count can be short.", "Energies are from the valence-band top, and states are counted down to −12 eV, or −17 for Rb 4p. A shell may have gaps between its marks, so its centre is a mean and needn't be a level. Weight in a distant band can pull a mark far out, and the centre too.", "The shares of the highest filled and the lowest empty state are means over any states that are degenerate with them. Those within 0.3 eV can differ, since a flatter band nearby can outweigh that state.", "The rest of the states lies in shells that aren't named, such as most elements' outer s, or in no orbital, as between the atoms. Most metals' empty p shells aren't projected on, so their neighbours' counts and shares take in part of that weight.", "These states are calculated without spin–orbit coupling, which would split Rb 4p.", "The remaining notes are on the crystal's structure and ground state.", "The gap in r²SCAN+rVV10 is typically 20 to 30% too narrow, by our tests."], "values": {"filled_shells": {"Rb 4p": {"electrons_per_atom": 6.0, "centre_eV": -8.93, "lower_mark_eV": -9.1, "upper_mark_eV": -8.4}, "H 1s": {"electrons_per_atom": 0.6, "centre_eV": -6.03, "lower_mark_eV": -9.8, "upper_mark_eV": -2.7}, "C 2p": {"electrons_per_atom": 2.9, "centre_eV": -4.39, "lower_mark_eV": -9.3, "upper_mark_eV": -0.8}, "P 3p": {"electrons_per_atom": 1.3, "centre_eV": -5.99, "lower_mark_eV": -9.2, "upper_mark_eV": -3.2}, "O 2p": {"electrons_per_atom": 5.0, "centre_eV": -3.54, "lower_mark_eV": -8.1, "upper_mark_eV": -1.5}}, "shares_within_0.3_eV_of_the_valence_band_top_percent": {"C 2p": 90, "O 2p": 9, "the rest": 1}, "shares_within_0.3_eV_of_the_conduction_band_bottom_percent": {"C 2p": 89, "O 2p": 3, "P 3p": 3, "the rest": 5}, "shares_of_the_highest_filled_state_percent": {"C 2p": 90, "O 2p": 9, "the rest": 1}, "shares_of_the_lowest_empty_state_percent": {"C 2p": 89, "O 2p": 3, "P 3p": 3, "the rest": 5}}, "structure": {"cell": {"a": 5.887, "b": 7.544, "c": 15.11, "alpha": 102.46, "beta": 93.81, "gamma": 93.28}, "sites": [["Rb", "2i", 0.2193, 0.2278, 0.486], ["H", "2i", -0.0378, 0.5402, 0.3561], ["H", "2i", 0.033, 0.4721, 0.1792], ["H", "2i", 0.1136, 0.0267, 0.2672], ["H", "2i", 0.1346, 0.3814, 0.0238], ["H", "2i", 0.2407, 0.928, 0.1169], ["H", "2i", 0.217, 0.3092, 0.9004], ["H", "2i", 0.3173, 0.2232, 0.7457], ["H", "2i", 0.3451, 0.8558, 0.9972], ["H", "2i", 0.4045, 1.0085, 0.617], ["H", "2i", 0.4738, 0.7607, 0.8453], ["H", "2i", 0.4318, 0.4341, 0.3628], ["C", "2i", 0.0108, 0.0518, 0.2094], ["C", "2i", 0.04, 0.9717, 0.954], ["C", "2i", 0.0838, 0.9964, 0.1231], ["C", "2i", 0.1905, 0.8595, 0.778], ["C", "2i", 0.198, 0.5203, 0.162], ["C", "2i", 0.2423, 0.8834, 0.9403], ["C", "2i", 0.2568, 0.4692, 0.0731], ["C", "2i", 0.3167, 0.8285, 0.854], ["C", "2i", 0.349, 0.6324, 0.2287], ["C", "2i", 0.3821, 0.3595, 0.8848], ["C", "2i", 0.4397, 0.3087, 0.796], ["C", "2i", 0.4682, 0.5277, 0.0474], ["P", "2i", 0.2769, 0.775, 0.6661], ["P", "2i", 0.2819, 0.6985, 0.3447], ["O", "2i", 0.0179, 0.668, 0.3453], ["O", "2i", 0.1094, 0.6207, 0.6162], ["O", "2i", 0.2536, 0.9331, 0.6128], ["O", "2i", 0.3617, 0.8934, 0.3849], ["O", "2i", 0.3981, 0.5716, 0.3993], ["O", "2i", 0.4752, 0.2681, 0.3258]], "relaxed_in": "r²SCAN+rVV10", "starting_structure": "a measured one from the Crystallography Open Database"}, "ground_state": {"method": "r²SCAN+rVV10", "program": "our DFT code", "energy_above_hull_meV_per_atom": 110, "magnetic_order": "none"}, "notes_on_the_results": {"notes": ["The highest energy at which Rb 4p holds most of the states is −8.71 eV, with no empty range between that and the next filled states."]}, "run_times": {"this_property": ["Our DFT code, r²SCAN+rVV10 single point with density of states (64 atoms, 60 k-points, 320-point k-mesh for the density of states): 2.7 min on 16 vCPUs (AMD EPYC)."]}}